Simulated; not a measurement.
{"formula": "Sr2V3O8(OH)", "space_group": "P2_1/m", "property": "lattice thermal conductivity", "of": {"temperature_K": 300}, "method": {"name": "harmonic phonons by finite displacements in r²SCAN+U", "program": "Our DFT code for the forces and phonopy 4.13 for the interpolation, with our own scripts for the force constants and sums", "known_error": "In our tests of r²SCAN, 11 of 136 crystals with a measured structure had an imaginary mode, and in 7 crystals whose lowest mode was at 20i to 73i cm⁻¹, VASP's lay within 9 cm⁻¹ of it."}, "notes": ["The remaining notes are on the crystal's structure and ground state.", "In our tests on oxides, the gap in r²SCAN with a U missed measured ones by 0.5 eV on average, and was about as often too wide as too narrow.", "r²SCAN+U can choose the wrong magnetic order, or give one to a crystal that really has none."], "caution": "Some of these results are doubtful; see the notes after them.", "values": {"conductivity_W_per_m_K": null}, "structure": {"cell": {"a": 7.611, "b": 6.116, "c": 8.773, "beta": 111.88}, "sites": [["Sr", "2e", 0.2628, 0.25, 0.7514], ["Sr", "2e", 0.6712, 0.25, 0.5902], ["V", "2a", 0, 0, 0], ["V", "2e", 0.0393, 0.25, 0.3407], ["V", "2e", 0.4434, 0.25, 0.1761], ["O", "2e", 0.1953, 0.25, 0.0575], ["O", "2e", 0.2705, 0.25, 0.4553], ["O", "2e", 0.5471, 0.25, 0.0375], ["O", "2e", 0.8183, 0.25, 0.9205], ["O", "2e", 0.9247, 0.25, 0.4701], ["O", "4f", 0.0144, 0.5117, 0.7801], ["O", "4f", 0.4889, 0.527, 0.7003], ["H", "2e", 0.7135, 0.25, 0.9621]], "relaxed_in": "r²SCAN+U (U = 1 eV on V)", "starting_structure": "a measured one from the Crystallography Open Database"}, "ground_state": {"method": "r²SCAN+U", "program": "our DFT code", "energy_above_hull_meV_per_atom": 0, "magnetic_order": "antiferromagnetic"}, "notes_on_the_results": {"notes": ["No conductivity was calculated, since the Boltzmann equation needs every phonon to be real.", "There are imaginary modes at 2 of the 8 wavevectors that were calculated. The lowest calculated mode is 26i cm⁻¹ at Γ. It has 50% of its kinetic energy on O and 46% on Sr. O moves furthest. So the crystal would distort at 0 K, unless zero-point motion prevents it. Heat can make such a structure stable, which harmonic phonons can't show."]}, "run_times": {"this_property": ["Our DFT code, r²SCAN+U single point, 238 runs (spin-polarised): from 41 s (30 atoms, 64 k-points) to 3.2 min (60 atoms, 32 k-points) on 16 vCPUs, summing to 7.5 h.", "Our DFT code, PBEsol+U single point, 3 runs (30 atoms, spin-polarised): from 10 s (24 k-points) to 41 s (120 k-points) on 16 vCPUs (AMD EPYC), summing to 62 s.", "Our DFT code, PBEsol+U search for the lowest filling of the orbitals (30 atoms, 8 k-points, spin-polarised, light settings): 2.0 min on 4 vCPUs (AMD EPYC).", "Our DFT code, PBEsol+U relaxation (30 atoms, 24 k-points, spin-polarised, 7 steps): 23 s on 16 vCPUs (AMD EPYC).", "Our DFT code, PBEsol+U single point with band energies, 2 runs (30 atoms, 120 k-points, spin-polarised): 46 s (bands at 42 k-points) and 58 s (bands at 110 k-points) on 16 vCPUs (AMD EPYC).", "Our DFT code, PBEsol+U DFPT permittivity and Born charges with their ground state (30 atoms, 48 k-points, further k-points of its own for the field's response, spin-polarised): 2.4 min on 16 vCPUs (AMD EPYC).", "phonopy, phonon spectrum and thermal properties from given force constants (30 atoms): 10 s on 4 vCPUs (AMD EPYC).", "phonopy, phonon density of states from given force constants (30 atoms): 4 s on 4 vCPUs (AMD EPYC).", "Together these used 122 vCPU-hours."]}}